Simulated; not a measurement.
{"formula": "Sr2FeAlO5", "space_group": "Cmc2_1", "property": "magnetic ordering temperature, exchange couplings and magnons", "method": {"name": "r²SCAN+U (U = 2.5 eV on Fe) fit to collinear orders' energies, with a classical Monte Carlo", "program": "The DFT code and UppASD 6.0.2", "known_error": "On oxides and fluorides with a U it was mostly too low, and came within a quarter of the measured ordering temperature for 7 of 9 in our first test but only 1 of 11 in a second, where it gave 0.1 to 2 times the measured one, and it was far too high for a ferromagnetic iodide."}, "notes": ["These values belong to the calculated collinear order, which may well not be the real one, and another order would have others.", "The couplings are from the energies of collinear orders, with the relaxed crystal held. 16 runs were made, in cells of up to 54 atoms. The k-meshes have 48 to 144 points.", "The model leaves out anisotropy, which can hold a collinear order against a small gain.", "The Curie–Weiss temperature is much rougher than an ordering temperature, and can have the wrong sign where couplings compete.", "A coupling's neighbours are the number of such pairs that an atom of its first site has, on average.", "With the same couplings, quantum spins S would have mean-field and Curie–Weiss temperatures (S + 1)/S times as large as these classical ones.", "With a U the couplings and magnons may still be too strong. Classical spins order too low, which can hide that in the temperature.", "The remaining notes are on the crystal's structure and ground state.", "In our tests on oxides, the gap in r²SCAN with a U missed measured ones by 0.5 eV on average, and was about as often too wide as too narrow.", "r²SCAN+U can choose the wrong magnetic order, or give one to a crystal that really has none."], "caution": "Some of these results are doubtful; see the notes after them.", "structure": {"cell": {"a": 3.205, "b": 14.14, "c": 10.3}, "sites": [["Sr", "4a", 0, 0.1095, 0], ["Sr", "4a", 0, 0.1336, 0.3684], ["Fe", "4a", 0, 0.2176, 0.6547], ["Al", "4a", 0, 0.4416, 0.2344], ["O", "4a", 0, 0.0488, 0.6555], ["O", "4a", 0, 0.2893, 0.0326], ["O", "4a", 0, 0.3191, 0.2858], ["O", "4a", 0, 0.3487, 0.6774], ["O", "4a", 0, 0.4994, 0.3838]], "relaxed_in": "r²SCAN+U (U = 2.5 eV on Fe)", "starting_structure": "a calculated one from the Alexandria database"}, "values": {"neel_temperature_K": null, "mean_field_temperature_K": null, "curie_weiss_temperature_K": -79, "model_keeps_the_order": false, "magnon_bandwidth_meV": null, "mean_spins_with_what_they_induce_μB": {"Fe": 5.0}, "chief_couplings": [{"pair": "Fe–Fe", "distance_Å": 3.2, "neighbours": 2, "spins": "opposed", "J_meV": -7.86}, {"pair": "Fe–Fe", "distance_Å": 5.47, "neighbours": 4, "spins": "half opposed", "J_meV": 0.08}, {"pair": "Fe–Fe", "distance_Å": 6.41, "neighbours": 2, "spins": "parallel", "J_meV": -0.99}, {"pair": "Fe–Fe", "distance_Å": 7.1, "neighbours": 4, "spins": "half opposed", "J_meV": -0.44}, {"pair": "Fe–Fe", "distance_Å": 7.25, "neighbours": 4, "spins": "half opposed", "J_meV": -0.3}, {"pair": "Fe–Fe", "distance_Å": 8.64, "neighbours": 4, "spins": "parallel", "J_meV": -0.02}]}, "ground_state": {"method": "r²SCAN+U", "program": "dft", "energy_above_hull_meV_per_atom": 90, "magnetic_order": "antiferromagnetic"}, "notes_on_the_results": {"notes": ["They are fitted to E = −Σ J e·e over pairs of unit vectors, so a positive J favours parallel spins. There are 6 couplings, out to 8.6 Å, which take in those of longer bonds. The fit misses the energies by 0.00 meV per spin, where those energies span 17 meV per spin.", "All of one atom's couplings add up to: Fe +13.7 meV. In such a sum each counts as positive where it favours this order. In the model, parallel spins lie 17 meV per spin above this order, with the structure held.", "Cooled in UppASD, the model ends in a spiral or canted state, 0.34 meV per spin below this order. That gain is 4.7% of the cooled state's energy. In that state the Fe–Fe pairs at 3.20 Å that are opposed in this order have a mean cosine of −0.92, and the Fe–Fe pairs at 7.10 Å that are parallel in this order have a mean cosine of −0.55.", "In a classical Monte Carlo (UppASD) the cooled state orders at 8.6 K, against 55 K in mean field. Since that state isn't the collinear order that was calculated, neither of its temperatures is given as a value. In one direction its order has next to no stiffness, since its layers or chains are hardly coupled or since couplings cancel, and a lone layer or chain of such spins never quite orders. So the Monte Carlo's figure is only an estimate: the temperature at which the order spreads across the finite sample that was simulated, or across one of its layers. Whether and where the real crystal orders would depend on its anisotropy and on quantum fluctuations, which are left out."]}, "run_times": {"this_property": ["r²SCAN+U single point, 13 runs (spin-polarised): from 62 s (18 atoms, 144 k-points) to 8.4 min (54 atoms, 48 k-points) on 4 vCPUs (Intel Xeon), summing to 54 min.", "r²SCAN+U single point, 3 runs (54 atoms, 48 k-points, spin-polarised): 88 s to 2.8 min each on 16 vCPUs (Intel Xeon), summing to 6.0 min.", "UppASD, classical Heisenberg Monte Carlo temperature scan with the model's ground state (4 spins and 40 couplings per cell, supercells of some thousands of spins): 35 s on 16 vCPUs (AMD EPYC).", "Together these used 5.4 vCPU-hours."]}}